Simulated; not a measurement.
{"formula": "SbI3", "space_group": "R-3", "property": "point defect", "of": {"defect": "Zr on Sb's site"}, "method": {"name": "r²SCAN+rVV10 supercell at one k-point, searched from several starting structures in PBEsol, corrected for its size, and set against HSE06's band edges", "program": "VASP 6.6.1, with our DFT code for the band edges and the permittivity, and pydefect 0.10.1 for the correction"}, "notes": ["Charges from +1 to −3 were calculated, in a supercell of 48 atoms whose images lie 13.3 Å apart. There, at one mean-value k-point, away from Γ, VASP relaxed 23 defect structures with PBEsol, and then, with r²SCAN+rVV10, the best at each charge that the defect held. A relaxation stops, often at its first step in the second functional, once it is predicted to gain under 4 meV more in the first or 8 meV in the second, and that gain is counted. One that runs out of steps may have up to 50 meV left. The size correction (after Kumagai and Oba) uses a static permittivity of 7 to 22 by axis.", "The remaining notes are on the crystal's structure and ground state.", "The gap of a halide in r²SCAN+rVV10 is typically 25 to 35% too narrow, by our tests.", "With spin–orbit coupling a gap in r²SCAN+rVV10 is usually too narrow, so it needn't be nearer the real one than the gap without."], "caution": "Some of these results are doubtful; see the notes after them.", "structure": {"cell": {"a": 7.424, "c": 20.703}, "sites": [["Sb", "6c", 0, 0, 0.1683], ["I", "18f", 0.0058, 0.3366, 0.919]], "relaxed_in": "r²SCAN+rVV10", "starting_structure": "a measured one from the Crystallography Open Database"}, "values": {"host_band_gap_eV": 2.61, "stable_charges": [1, 0, -1, -2, -3], "transition_levels": [{"charges": "+1/0", "above_valence_band_eV": 1.77, "below_conduction_band_eV": 0.84, "kind": "electron localised at the defect"}, {"charges": "0/-1", "above_valence_band_eV": 1.82, "below_conduction_band_eV": 0.79}, {"charges": "-1/-2", "above_valence_band_eV": 2.01, "below_conduction_band_eV": 0.6}, {"charges": "-2/-3", "above_valence_band_eV": 2.37, "below_conduction_band_eV": 0.24}], "formation_energy_with_fermi_level_at_valence_band_top_eV": {"+1": -1.04, "0": 0.73, "-1": 2.56, "-2": 4.57, "-3": 6.94}, "formation_energy_with_fermi_level_in_mid_gap_eV": 0.27, "growth_for_these_energies": {"chemical_potentials_from_elements_at_0_K_eV": {"Zr": -3.35, "Sb": 0.0}, "in_equilibrium_with": ["elemental Sb", "solid ZrI₄ from the Materials Project"]}, "unpaired_electrons": {"+1": 0, "0": 1, "-1": 0, "-2": 1, "-3": null}, "capture_of_a_carrier": {"charge_before": 0, "captures": "hole", "zero_phonon_line_eV": 1.77, "relaxation_energy_eV": 0.28, "mean_phonon_energy_meV": 15, "huang_rhys_factor": 19.4, "classical_barrier_to_nonradiative_capture_eV": 1.97, "emission_peak_if_radiative_eV": 1.49, "emission_width_at_300_K_eV": 0.29}}, "ground_state": {"method": "r²SCAN+rVV10", "program": "our DFT code", "energy_above_hull_meV_per_atom": 0, "magnetic_order": "none"}, "notes_on_the_results": {"notes": ["Aligned by the mean electrostatic potential, HSE06's valence-band top lies 0.23 eV below r²SCAN+rVV10's, and its conduction-band bottom 0.14 eV above r²SCAN+rVV10's, whose gap is 2.25 eV with the supercell's settings. These values leave out spin–orbit coupling, which narrows the ground state's gap by 0.41 eV. Unless it is said below, a deep level stays put while those edges move, so its depth changes by that edge's shift.", "At the level (+1/0) the electron is localised on a single Zr (one with 6 I neighbours). Its energy is taken from the orbital that it fills, in the distorted cell with that orbital empty, since r²SCAN would spread it out, and moves with the conduction-band bottom from r²SCAN to HSE06.", "At a charge of +1, it has 6 I at 2.86 to 2.91 Å, where Sb had 6 I at 3.00 to 3.07 Å. At a charge of −1, it has 6 I at 2.89 to 3.09 Å and 1 Sb at 3.01 Å, where Sb had 6 I at 3.00 to 3.07 Å, and lies 0.5 Å off the site, and one Sb atom has moved 0.8 Å towards the defect's site. At a charge of −2, with one unpaired electron and 55% of the atoms' spin on one Zr, it has 1 Sb at 2.82 Å and 6 I at 2.93 to 3.12 Å, where Sb had 6 I at 3.00 to 3.07 Å, and lies 0.4 Å off the site, and one Sb atom has moved 1.0 Å towards the defect's site. At a charge of −3, with two unpaired electrons and 54% of the atoms' spin on one Zr and one Sb, it has 1 Sb at 2.78 Å and 6 I at 2.91 to 3.10 Å, where Sb had 6 I at 3.00 to 3.07 Å, and lies 0.5 Å off the site, and one Sb atom has moved 1.0 Å towards the defect's site. At a charge of 0 the defect has the localised electron. 76% of its orbital is on one Zr, with 7% on one Sb, 4.4 Å away. The Zr's 6 bonds to I, of 2.86 to 2.91 Å, change by between −0.03 and +0.07 Å.", "By these energies the crystal can't form from I₂ at 1000 K and 1 bar (−1.06 eV for I), so the growth that needs the least of that gas is taken, whether or not it is the best.", "At a charge of 0 the defect can capture a hole from the valence-band top, which frees 1.77 eV. The atoms then move, by 3.0 amu^½ Å in mass-weighted distance, and give 0.28 eV to phonons, so the emission peaks at 1.49 eV. Of that relaxation, 0.14 eV is the correction for the cell's size, mostly for the ions' polarisation beyond it. The motion and its forces are only those within the cell. By the forces that set off that motion, the phonons' mean energy is 15 meV, and so the Huang–Rhys factor is 19. That makes the band 0.15 eV wide at half its height in the cold, and 0.29 eV at 300 K. The two states' parabolas cross 2.0 eV up, which is the classical barrier to capture without light. Any error in HSE06's gap passes into these energies. Stiff modes rule the phonons' mean energy, so the Huang–Rhys factor is a lower bound. In our tests in GaN, this method's emission peaks were 0.15 to 0.9 eV too low.", "Where Zr has a partly filled d or f shell, its levels are less sure, since r²SCAN misplaces such a shell. The spin isn't settled, since with no unpaired electrons the charge of −3 lies only about 0.12 eV higher than with two. That near the conduction-band bottom, and at so high a charge, (−2/−3) may not lie in the gap at all, given the error of the correction for the cell's size.", "By this method an electron also traps itself in the perfect crystal, by 0.41 eV, so no more than the rest of its depth binds it to the defect.", "With the Fermi level less than 1.04 eV above the valence-band top, or less than 0.33 eV below the conduction-band bottom, its energy is below zero, so it would form until it had pushed the Fermi level back.", "By this method, the last electron at a charge of −3 is bound hardly more deeply, if at all, than one that traps itself in the perfect crystal, which gains 0.41 eV with its self-interaction avoided. So it may belong or pass to the host, and that charge may not be stable. The charges 0 and −1 are stable by 0.09 eV at most, which is within this method's error, so they may not all be stable. Each charge's spin was chosen at a k-point that splits degenerate levels, and in PBEsol unless another came close there, so a higher one may be the true one. Only the nearest neighbours are listed, so longer bonds may be left out. HSE06 often makes so wide a gap too narrow, by a few tenths of an eV or, in the widest, by over 2 eV, so levels may lie further from one edge or both than is given, and one just inside the true gap may be missed. The edges' error also passes into the formation energies of charged states, and of those with a shallow or localised carrier."], "on_the_method": {"known_error": "Twenty donors' levels were 0.15 eV from measured ones on average, but the seven deeper than 0.1 eV were 0.4 off and the worst 1.4; formation energies were 0.5 eV off for Schottky and Frenkel pairs, nearly all in halides, and a like calculation of neutral oxygen vacancies was 0.8 eV off."}}, "run_times": {"this_property": ["Our DFT code, r²SCAN single point, 2 runs (8 atoms): 9 s (3×3×3 k-mesh) and 13 s (5×5×5 k-mesh) on 4 vCPUs (AMD EPYC).", "Our DFT code, r²SCAN single point with band energies, 3 runs (8 atoms, 3×3×3 k-mesh): from 11 s (bands at 15 k-points) to 17 s (bands at 51 k-points) on 4 vCPUs (AMD EPYC), summing to 43 s.", "Our DFT code, HSE06 single point with band energies (8 atoms, 3×3×3 k-mesh, bands at 6 k-points): 50 s on 16 vCPUs (AMD EPYC).", "Our DFT code, r²SCAN single point with band energies (8 atoms, 4×4×4 k-mesh, bands at 4 k-points): 12 s on 4 vCPUs (AMD EPYC).", "Our DFT code, r²SCAN DFPT Γ-point phonons, permittivity and Born charges with their ground state (8 atoms, 4×4×4 k-mesh, further k-points of its own for the field's response): 23 s on 16 vCPUs (AMD EPYC).", "pydefect, finite-size charge corrections, 31 runs: 2 s each on 4 vCPUs (Intel Xeon), summing to 62 s.", "Its runs, timed or not, include those on the perfect crystal, and any on an element, but not those behind its hull of competing phases."]}}